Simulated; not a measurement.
{"material": "amorphous Ti₀.₈Y₀.₂O₁.₉ on monolayer MoS₂", "family": "amorphous insulators on monolayer channels", "design": {"channel": "MoS2", "host": "Ti", "guest": "Y", "share": 0.2, "nitrogen": 0}, "what": "one cell of amorphous Ti₀.₈Y₀.₂O₁.₉", "formula": "Ti32Y8O76", "method": "Quenched from the melt with the learned potential PET-MAD, which also gave the vibrations, and relaxed with its cell in r²SCAN (our DFT code). The gap with vibrations is from one snapshot, so its difference from the gap at rest is noisy. A gap is at Γ. It passes over one filled level for every 20 anions, and up to as many empty ones that are spread over fewer than ten atoms. The number of empty levels that are passed over is 2 in r²SCAN, 1 in HSE06, and in dielectric-dependent PBE0 1 at rest and 1 in the snapshot. So those four gaps may not all end on the same level. With 1 empty level passed over in each, and the same filled ones, the gaps would be 3.32, 4.53, 5.02 and 4.85 eV. Our DFT code is version 0.2.0, and VASP is version 6.6.1, in our patched build r10. PET-MAD gives forces in two ways, as the gradient of its energy and by a quicker direct prediction, which needn't agree with it. This cell was quenched with the gradient, and the glasses in the method's own check against measurements with the direct forces. The optical permittivity is from r²SCAN in VASP.", "check_against_measurements": {"summary": "This method failed its check, against 20 barriers for holes by photoemission on MoS₂ and WS₂ of one or more layers. A change of insulator was 1.31 eV off (root mean square), where 0.5 was allowed and predicting no change gives 1.28. The values were 1.0 eV off, and the worst, one each of TiO₂ and ZnO, 2.5 eV. Three changes of channel on silica were 0.95 eV off, against 0.57. Six conduction edges by internal photoemission were from 0.4 eV too low to 1.4 eV too high. These figures are from before hydrogen was tethered to the anions in the melt. The channel's gap, which the barrier for electrons subtracts, is unchecked, as are the density, the permittivity and the bonds.", "properties": {}}, "caveats": ["By our own rule, a cell is partly crystallised if its cations' strongest Bragg peak is over half a perfect crystal's. Glassy ones have 0.15 to 0.4 of it, and some lie between.", "The hybrid's gaps of these glasses can miss those of real films by about 2 eV either way. Silica's is 9.9 eV against a measured 8.9 (Afanas'ev and Stesmans, 2000)."], "quench_ps": 14.7, "partly_crystallised": false, "density_g_cm3": 3.722, "optical_permittivity_zz": 4.525, "gap_ev": {"r2scan": 3.331, "hse06": 4.531, "dielectric_dependent_pbe0": 5.016, "dielectric_dependent_pbe0_with_vibrations": 4.855}, "cations": {"Ti": {"anions_around": 5.188, "median_bond_angstrom": 1.904}, "Y": {"anions_around": 6.75, "median_bond_angstrom": 2.323}}, "largest_force_left_ev_angstrom": 0.043, "structure_from_learned_potential": {"lattice_angstrom": [[11.566, 0.0, 0.0], [0.0, 11.566, 0.0], [0.0, 0.0, 11.566]], "sites_fractional": [["O", 0.1874, 0.1334, 0.4744], ["O", 0.1402, 0.9325, 0.8567], ["O", 0.825, 0.0696, 0.019], ["O", 0.1711, 0.7918, 0.5087], ["O", 0.4272, 0.4688, 0.5853], ["O", 0.7312, 0.7257, 0.1543], ["O", 0.7247, 0.7997, 0.5821], ["Y", 0.961, 0.9274, 0.9956], ["O", 0.6362, 0.9571, 0.166], ["O", 0.7956, 0.3085, 0.0224], ["O", 0.5615, 0.465, 0.3844], ["O", 0.1964, 0.2214, 0.9051], ["O", 0.9564, 0.2821, 0.6319], ["O", 0.8049, 0.2381, 0.8043], ["Ti", 0.4836, 0.7491, 0.8794], ["O", 0.106, 0.4663, 0.3158], ["Ti", 0.805, 0.3337, 0.6158], ["Ti", 0.1102, 0.6649, 0.1095], ["O", 0.5537, 0.9033, 0.4158], ["O", 0.5244, 0.1927, 0.4233], ["O", 0.3638, 0.3526, 0.7621], ["Y", 0.1419, 0.5945, 0.4596], ["Y", 0.2006, 0.7582, 0.7297], ["Ti", 0.8059, 0.1978, 0.3854], ["Ti", 0.5976, 0.5123, 0.0436], ["O", 0.7137, 0.314, 0.3215], ["Ti", 0.7736, 0.9745, 0.2429], ["O", 0.0057, 0.6959, 0.219], ["O", 0.4917, 0.7527, 0.235], ["Ti", 0.1805, 0.157, 0.0604], ["Ti", 0.7884, 0.6756, 0.8747], ["Ti", 0.6456, 0.7791, 0.445], ["O", 0.7538, 0.5447, 0.9591], ["O", 0.1118, 0.7927, 0.0199], ["O", 0.8871, 0.8874, 0.1803], ["O", 0.7681, 0.8471, 0.3486], ["Ti", 0.042, 0.1614, 0.5478], ["O", 0.3057, 0.0496, 0.0058], ["O", 0.1152, 0.1368, 0.6976], ["O", 0.3233, 0.7981, 0.8952], ["Y", 0.8418, 0.6238, 0.5597], ["O", 0.5547, 0.6679, 0.0142], ["Ti", 0.0192, 0.533, 0.7559], ["O", 0.5407, 0.6748, 0.5131], ["O", 0.962, 0.3159, 0.2003], ["Ti", 0.5894, 0.7974, 0.1193], ["O", 0.7097, 0.4212, 0.719], ["O", 0.5155, 0.8778, 0.0009], ["O", 0.241, 0.5935, 0.6319], ["Ti", 0.0522, 0.9927, 0.7346], ["Ti", 0.7242, 0.4825, 0.3312], ["Ti", 0.8869, 0.2118, 0.1], ["Ti", 0.4193, 0.9912, 0.6743], ["O", 0.7277, 0.645, 0.3861], ["O", 0.749, 0.9581, 0.7863], ["O", 0.5877, 0.0116, 0.6264], ["O", 0.4871, 0.8621, 0.7456], ["Ti", 0.3418, 0.2266, 0.8539], ["O", 0.4434, 0.4668, 0.081], ["O", 0.4191, 0.2448, 0.9867], ["Ti", 0.4551, 0.5581, 0.4622], ["Ti", 0.182, 0.9707, 0.2415], ["O", 0.2476, 0.6584, 0.1869], ["O", 0.9452, 0.0489, 0.8289], ["O", 0.1326, 0.4082, 0.7462], ["O", 0.798, 0.446, 0.4964], ["Ti", 0.994, 0.4666, 0.2069], ["Ti", 0.7695, 0.3883, 0.8838], ["O", 0.5197, 0.2322, 0.1788], ["O", 0.8673, 0.7778, 0.9476], ["O", 0.2301, 0.2995, 0.1267], ["O", 0.0558, 0.5205, 0.0726], ["O", 0.3335, 0.638, 0.3913], ["Y", 0.2002, 0.2941, 0.3386], ["O", 0.0235, 0.1925, 0.0189], ["Ti", 0.6536, 0.8726, 0.7105], ["O", 0.8382, 0.1256, 0.2343], ["Y", 0.0211, 0.2577, 0.8197], ["O", 0.4495, 0.6186, 0.8105], ["O", 0.6571, 0.4852, 0.1832], ["Y", 0.5242, 0.4593, 0.7517], ["O", 0.0119, 0.5549, 0.595], ["O", 0.0307, 0.8396, 0.6704], ["O", 0.109, 0.0026, 0.0979], ["O", 0.6519, 0.7443, 0.8142], ["O", 0.3792, 0.3497, 0.2965], ["Ti", 0.0298, 0.8547, 0.5018], ["O", 0.9868, 0.0164, 0.5655], ["O", 0.2843, 0.8717, 0.1507], ["Ti", 0.2397, 0.8972, 0.9885], ["O", 0.4015, 0.0356, 0.5154], ["Ti", 0.3393, 0.756, 0.2696], ["O", 0.9531, 0.7314, 0.4441], ["O", 0.0898, 0.9476, 0.371], ["O", 0.0972, 0.6386, 0.8269], ["O", 0.8619, 0.54, 0.2648], ["O", 0.3982, 0.1027, 0.7738], ["Ti", 0.3905, 0.3319, 0.1262], ["Ti", 0.8457, 0.7271, 0.26], ["Ti", 0.2547, 0.9798, 0.4859], ["Ti", 0.2585, 0.439, 0.6488], ["O", 0.7421, 0.2189, 0.539], ["Ti", 0.7634, 0.0973, 0.8723], ["O", 0.304, 0.9002, 0.3548], ["O", 0.7212, 0.056, 0.3943], ["O", 0.959, 0.2146, 0.4173], ["O", 0.9235, 0.4268, 0.844], ["O", 0.2252, 0.1184, 0.2376], ["O", 0.21, 0.3957, 0.5087], ["Y", 0.5095, 0.071, 0.0477], ["Ti", 0.5767, 0.0475, 0.4725], ["O", 0.8654, 0.6272, 0.7479], ["O", 0.6179, 0.1137, 0.91], ["Ti", 0.5363, 0.3031, 0.3222], ["O", 0.2672, 0.9358, 0.645], ["O", 0.601, 0.4053, 0.9201]]}, "structure_after_r2scan": {"lattice_angstrom": [[11.613, 0.182, -0.025], [0.182, 11.471, 0.048], [-0.025, 0.048, 11.588]], "sites_fractional": [["O", 0.1831, 0.1338, 0.4734], ["O", 0.1414, 0.93, 0.8573], ["O", 0.8269, 0.0708, 0.0199], ["O", 0.17, 0.7886, 0.5092], ["O", 0.4292, 0.4672, 0.5848], ["O", 0.7334, 0.7263, 0.1528], ["O", 0.7197, 0.7991, 0.581], ["Y", 0.9639, 0.9247, 0.9981], ["O", 0.6359, 0.9575, 0.1644], ["O", 0.7994, 0.3131, 0.0259], ["O", 0.5595, 0.4694, 0.3806], ["O", 0.195, 0.2251, 0.908], ["O", 0.9546, 0.2847, 0.6347], ["O", 0.8054, 0.2398, 0.8079], ["Ti", 0.4869, 0.7511, 0.879], ["O", 0.1059, 0.4653, 0.3151], ["Ti", 0.8036, 0.3364, 0.6143], ["Ti", 0.1143, 0.66, 0.1117], ["O", 0.551, 0.9089, 0.4093], ["O", 0.5186, 0.1999, 0.4262], ["O", 0.364, 0.3527, 0.7627], ["Y", 0.1406, 0.593, 0.4588], ["Y", 0.2024, 0.7551, 0.7319], ["Ti", 0.801, 0.1966, 0.3888], ["Ti", 0.5968, 0.5111, 0.0417], ["O", 0.7107, 0.3155, 0.322], ["Ti", 0.7713, 0.9752, 0.2431], ["O", 0.0101, 0.6912, 0.222], ["O", 0.4952, 0.7493, 0.2377], ["Ti", 0.1808, 0.1562, 0.0627], ["Ti", 0.792, 0.6774, 0.8757], ["Ti", 0.6411, 0.7808, 0.4427], ["O", 0.7515, 0.5463, 0.9571], ["O", 0.1164, 0.7902, 0.023], ["O", 0.8874, 0.8854, 0.182], ["O", 0.7658, 0.847, 0.3483], ["Ti", 0.0406, 0.1636, 0.5487], ["O", 0.3041, 0.0485, 0.0076], ["O", 0.1139, 0.1345, 0.6991], ["O", 0.3256, 0.7959, 0.8954], ["Y", 0.8417, 0.6253, 0.5586], ["O", 0.5536, 0.669, 0.0157], ["Ti", 0.0206, 0.532, 0.7549], ["O", 0.5366, 0.6795, 0.5104], ["O", 0.967, 0.3128, 0.2021], ["Ti", 0.5892, 0.7966, 0.1204], ["O", 0.711, 0.4263, 0.7183], ["O", 0.5149, 0.8798, 0.0009], ["O", 0.2397, 0.5909, 0.6322], ["Ti", 0.0512, 0.9912, 0.7351], ["Ti", 0.7235, 0.4851, 0.3295], ["Ti", 0.8885, 0.2112, 0.1028], ["Ti", 0.4164, 0.9914, 0.672], ["O", 0.7262, 0.6457, 0.386], ["O", 0.7527, 0.9617, 0.7805], ["O", 0.5833, 0.0148, 0.6254], ["O", 0.4883, 0.8625, 0.7431], ["Ti", 0.3384, 0.2273, 0.8548], ["O", 0.444, 0.4678, 0.0779], ["O", 0.4186, 0.2449, 0.9852], ["Ti", 0.4542, 0.5603, 0.4632], ["Ti", 0.1819, 0.9675, 0.2429], ["O", 0.254, 0.6518, 0.1836], ["O", 0.9457, 0.0485, 0.8311], ["O", 0.1334, 0.4045, 0.7438], ["O", 0.7967, 0.4475, 0.4938], ["Ti", 0.9943, 0.4653, 0.2061], ["Ti", 0.7717, 0.3905, 0.8837], ["O", 0.5192, 0.2333, 0.1792], ["O", 0.8744, 0.7749, 0.9493], ["O", 0.2322, 0.2982, 0.1279], ["O", 0.0584, 0.5171, 0.0729], ["O", 0.3295, 0.6366, 0.392], ["Y", 0.2035, 0.2937, 0.3371], ["O", 0.0235, 0.1914, 0.0197], ["Ti", 0.6546, 0.8769, 0.7093], ["O", 0.8357, 0.1259, 0.2367], ["Y", 0.0205, 0.2556, 0.8222], ["O", 0.4574, 0.6202, 0.8083], ["O", 0.6577, 0.4868, 0.1815], ["Y", 0.5242, 0.4554, 0.7518], ["O", 0.0116, 0.553, 0.594], ["O", 0.0325, 0.8389, 0.6707], ["O", 0.111, 0.001, 0.0981], ["O", 0.6556, 0.7532, 0.8208], ["O", 0.3783, 0.3556, 0.2933], ["Ti", 0.0296, 0.855, 0.5019], ["O", 0.9874, 0.0186, 0.5657], ["O", 0.2867, 0.8683, 0.1516], ["Ti", 0.2411, 0.8951, 0.9892], ["O", 0.3969, 0.0361, 0.5128], ["Ti", 0.3413, 0.7511, 0.2677], ["O", 0.9532, 0.7322, 0.4437], ["O", 0.0895, 0.948, 0.3712], ["O", 0.0984, 0.6365, 0.8259], ["O", 0.8609, 0.5407, 0.2637], ["O", 0.3927, 0.1001, 0.775], ["Ti", 0.3902, 0.3336, 0.1246], ["Ti", 0.8475, 0.7272, 0.2596], ["Ti", 0.2529, 0.9778, 0.4853], ["Ti", 0.2591, 0.4355, 0.6477], ["O", 0.7388, 0.2208, 0.5416], ["Ti", 0.7652, 0.0974, 0.8727], ["O", 0.3021, 0.8934, 0.3562], ["O", 0.7165, 0.0566, 0.3949], ["O", 0.9519, 0.2152, 0.4208], ["O", 0.925, 0.4283, 0.8443], ["O", 0.2251, 0.1152, 0.2384], ["O", 0.2123, 0.394, 0.5071], ["Y", 0.5104, 0.0711, 0.0458], ["Ti", 0.5719, 0.0508, 0.4713], ["O", 0.8654, 0.6304, 0.7461], ["O", 0.6191, 0.1129, 0.9091], ["Ti", 0.5344, 0.3078, 0.321], ["O", 0.2673, 0.9337, 0.6428], ["O", 0.605, 0.4027, 0.9197]]}, "run_times": ["r²SCAN and HSE06 on the channel in our DFT code, 2 runs (3 to 12 atoms): 8 to 30 s each on 16 vCPUs (AMD EPYC, Intel Xeon).", "melt and quench of the film with PET-MAD, 16 runs (128 atoms): 1,854 to 2,181 s each on 4 vCPUs (AMD EPYC).", "relaxation of the sheet on the film with PET-MAD and D3, 16 runs (164 atoms): 467 to 1,077 s each on 4 vCPUs (AMD EPYC).", "r²SCAN+rVV10 relaxation of the stack in our DFT code, 16 runs (164 atoms): 61 to 167 s each on 16 vCPUs (AMD EPYC, Intel Xeon).", "melt, quench and vibrations of the glass with PET-MAD, on its energy's gradient, 6 runs (116 atoms): 3,520 to 4,761 s each on 4 vCPUs (AMD EPYC).", "r²SCAN relaxation of the glass in our DFT code, 6 runs (116 atoms): 169 to 1,050 s each on 16 vCPUs (AMD EPYC, Intel Xeon).", "levels of the glass in our DFT code, once with HSE06 and twice with dielectric-dependent PBE0, 6 runs (116 atoms): 367 to 795 s each on 16 vCPUs (AMD EPYC, Intel Xeon)."]}